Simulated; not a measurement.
{"formula": "(C8H14N2)Cl2", "space_group": "P-1", "property": "band gap", "method": {"name": "HSE06, without phonons or spin–orbit coupling, but for the values that name the coupling", "program": "dft", "known_error": "In our tests on crystals of molecules or rare-gas atoms, HSE06's gap was 2 to 4.6 eV narrower than our G₀W₀'s and 3.8 narrower than one measured band gap, though 0.3 above one edge of absorption."}, "notes": ["Coordinates of k are in the reciprocal axes of the conventional cell."], "values": {"band_gap_eV": 4.95, "gap_type": "indirect", "valence_top_at": "zone-boundary point k = (0.5, 0, 0)", "conduction_bottom_at": "zone-boundary point k = (0, 0.5, 0)", "least_direct_gap_eV": 5.14, "least_direct_gap_at": "zone-boundary point k = (0, 0.5, 0)", "band_gap_with_spin_orbit_eV": 4.95}, "structure": {"cell": {"a": 4.233, "b": 5.735, "c": 10.189, "alpha": 101.61, "beta": 99.43, "gamma": 95.65}, "sites": [["C", "2i", 0.0579, 0.2428, 0.0627], ["C", "2i", 0.1115, 0.9182, 0.8792], ["C", "2i", 0.1682, 0.1615, 0.9428], ["C", "2i", 0.237, 0.8329, 0.751], ["H", "2i", 0.0925, 0.7801, 0.5398], ["H", "2i", 0.1056, 0.4318, 0.113], ["H", "2i", 0.1222, 0.0332, 0.3727], ["H", "2i", 0.1878, 0.3336, 0.3847], ["H", "2i", 0.302, 0.2866, 0.898], ["H", "2i", 0.3132, 0.6555, 0.7454], ["H", "2i", 0.4378, 0.9612, 0.744], ["N", "2i", 0.0136, 0.1878, 0.3742], ["Cl", "2i", 0.3562, 0.7061, 0.3768]], "relaxed_in": "r²SCAN+rVV10", "starting_structure": "a measured one from the Crystallography Open Database"}, "ground_state": {"method": "r²SCAN+rVV10", "program": "dft", "energy_above_hull_meV_per_atom": 112, "band_gap_eV": 4.17, "magnetic_order": "none"}, "notes_on_the_results": {"notes": ["Spin–orbit coupling doesn't change the gap in r²SCAN on this structure, and so is taken not to change HSE06's."]}, "run_times": {"this_property": ["HSE06 single point with band energies (26 atoms, 30 k-points, bands at 7 k-points): 17 s on 16 vCPUs (AMD EPYC).", "r²SCAN single point (26 atoms, 40 k-points): 7 s on 4 vCPUs (AMD EPYC).", "r²SCAN single point (26 atoms, 162 k-points): 10 s on 16 vCPUs (AMD EPYC).", "r²SCAN single point with band energies, 3 runs (26 atoms, 40 k-points): from 5 s (bands at 37 k-points) to 8 s (bands at 136 k-points) on 16 vCPUs (AMD EPYC), summing to 19 s.", "r²SCAN+SOC single point with band energies (26 atoms, 40 k-points, with a search for the band edges over many further k-points): 11 s on 16 vCPUs (AMD EPYC).", "Together these used 16 vCPU-minutes.", "Of these, the runs added for a study of the band edges with spin–orbit coupling (methods run: r²SCAN, r²SCAN+SOC) used 11 vCPU-minutes.", "A calculation may also rest on runs that weren't added for it."]}}